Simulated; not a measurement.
{"formula": "BaCa2VF8", "space_group": "P2/m", "property": "orbital make-up of the electronic states", "method": {"name": "r²SCAN+U (U = 1 eV on V), with Löwdin's projections of the states", "program": "our DFT code", "known_error": "In our tests on eleven compounds of Cr to Ni, VASP's U, which acts on other orbitals than our DFT code's, gave the d states 1 to 9 points more of the valence edge, in one made the lowest empty state another band's, and moved the d states' centre up by up to 0.4 eV and the anion's p down by up to 0.6 in the five where those were compared, while another choice of orbitals often changes a share by 10 to 60% of itself."}, "notes": ["Our DFT code projects the states on free atoms' orbitals, made orthogonal by Löwdin's method, and our own script averages over energy, so counts and shares are approximate.", "A shell's centre is the mean energy of the middle 80% of its filled states, over all its element's atoms, and its marks are the means around their 10% and 90% points. Its count includes its share of the bonds, so a formally empty shell has one too.", "What a shell has below the lowest energy that is counted, as in the 2s bands of N, O and F, is left out, so its count can be short.", "Energies are from the valence-band top, and states are counted down to −12 eV, or −17 for Ba 5p. A shell may have gaps between its marks, so its centre is a mean and needn't be a level. Weight in a distant band can pull a mark far out, and the centre too.", "The U lowers the filled states of the shell that it acts on and raises the empty ones, so these figures depend on its size.", "The shares of the highest filled and the lowest empty state are means over any states that are degenerate with them. Those within 0.3 eV can differ, since a flatter band nearby can outweigh that state.", "The empty d shells of Ba and Ca are projected on for the shares, and not for the counts.", "The d shells of Ba and Ca are wide enough to take in part of the neighbours' states, so their weight in the filled states can be too high.", "These states are calculated without spin–orbit coupling, which would split Ba 5p.", "The remaining notes are on the crystal's structure and ground state.", "In our tests on five chlorides and bromides, the gap in r²SCAN with a U was up to 1.5 eV too narrow. We have tested no fluoride, whose gap may be several eV too narrow.", "r²SCAN+U can choose the wrong magnetic order, or give one to a crystal that really has none."], "caution": "Some of these results are doubtful; see the notes after them.", "values": {"filled_shells": {"Ba 5p": {"electrons_per_atom": 5.9, "centre_eV": -12.87, "lower_mark_eV": -13.0, "upper_mark_eV": -10.4}, "V 3d": {"electrons_per_atom": 3.3, "centre_eV": -0.87, "lower_mark_eV": -6.1, "upper_mark_eV": -0.1}, "F 2p": {"electrons_per_atom": 5.7, "centre_eV": -5.95, "lower_mark_eV": -6.9, "upper_mark_eV": -5.0}}, "shares_within_0.3_eV_of_the_valence_band_top_percent": {"V 3d": 91, "F 2p": 6, "the rest": 2}, "shares_within_0.3_eV_of_the_conduction_band_bottom_percent": {"V 3d": 6, "Ba 5d": 4, "Ca 3d": 2, "F 2p": 2, "the rest": 86}, "shares_of_the_highest_filled_state_percent": {"V 3d": 88, "F 2p": 9, "Ca 3d": 1, "the rest": 2}, "shares_of_the_lowest_empty_state_percent": {"V 3d": 5, "Ba 5d": 3, "Ca 3d": 1, "the rest": 91}, "other_spins_edge_below_the_valence_band_top_eV": 4.68, "other_spins_edge_above_the_conduction_band_bottom_eV": 0.13, "top_and_bottom_have_opposite_spins": false}, "structure": {"cell": {"a": 4.169, "b": 7.606, "c": 5.529, "beta": 94.06}, "sites": [["Ba", "1a", 0, 0, 0], ["Ca", "2l", 0.5, 0.269, 0.5], ["V", "1b", 0, 0.5, 0], ["F", "2m", 0.5118, 0, 0.2765], ["F", "2n", 0.4245, 0.5, 0.2393], ["F", "4o", 0.0496, 0.2866, 0.745]], "relaxed_in": "r²SCAN+U (U = 1 eV on V)", "starting_structure": "a calculated one from the Alexandria database"}, "ground_state": {"method": "r²SCAN+U", "program": "our DFT code", "energy_above_hull_meV_per_atom": 100, "magnetic_order": "ferromagnetic", "kind_of_order_is_decided_in_this_method": false}, "notes_on_the_results": {"notes": ["The highest energy at which Ba 5p holds most of the states is −12.61 eV, and the next band begins 5.10 eV above that.", "The rest of the states lies in shells that aren't named, such as most elements' outer s, or in no orbital, as between the atoms. At the conduction-band bottom it is so large that the named shells are a poor description. Most metals' empty p shells aren't projected on, so their neighbours' counts and shares take in part of that weight.", "The remaining notes are on the crystal's structure and ground state.", "The magnetic order is undecided, since the lowest states are too close to rank with confidence.", "The gap depends on the order: in r²SCAN+U and on the same k-points, another state, with opposed spins and no net moment, has a gap that is 0.06 eV wider."]}, "run_times": {"this_property": ["Our DFT code, r²SCAN+U single point with density of states, 2 runs (12 atoms, 120 k-points, 1,040-point k-mesh for the density of states, spin-polarised): 43 to 57 s each on 16 vCPUs (AMD EPYC).", "Of these, the runs added for the analysis of the shells (methods run: r²SCAN+U) used 15 vCPU-minutes.", "Of these, the runs added for the analysis of the band edges (methods run: r²SCAN+U) used 11 vCPU-minutes.", "A calculation may also rest on runs that weren't added for it."]}}